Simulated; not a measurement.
{"formula": "Na3FeB4O9", "space_group": "P2_1/m", "property": "electric field gradients and quadrupole couplings", "method": {"name": "r²SCAN+U (U = 2.5 eV on Fe)", "program": "dft", "known_error": "In our tests on 74 crystals, none a known magnet or with a U, 83 quadrupole couplings lay typically 10% from the measured ones, but small ones can be far off, and in four salts with nearly degenerate d orbitals Fe's Mössbauer splittings were mostly 1.6 to 3 times too large."}, "notes": ["The gradients are for atoms at rest. Vzz is the tensor's principal value of largest size. A coupling is the size of eQVzz/h, for the isotope's tabulated quadrupole moment Q (Stone, IAEA, INDC(NDS)-0833, 2021). A site's number counts its element's sites in the structure's order.", "The gradients are those of the magnetic state, whose order, uneven filling of the orbitals or slight distortion can give a site a gradient or an asymmetry that the structure's symmetry forbids. Where it makes a site's atoms differ, the largest is given. An NQR line leaves out the hyperfine field of that order, which would split it.", "The remaining notes are on the crystal's structure and ground state.", "In our tests on oxides, the gap in r²SCAN with a U missed measured ones by 0.5 eV on average, and was about as often too wide as too narrow.", "r²SCAN+U can choose the wrong magnetic order, or give one to a crystal that really has none."], "caution": "Some of these results are doubtful; see the notes after them.", "structure": {"cell": {"a": 6.222, "b": 8.763, "c": 6.838, "beta": 99.78}, "sites": [["Na", "2e", 0.0773, 0.25, 0.5035], ["Na", "4f", 0.2521, 0.5331, 0.824], ["Fe", "2e", 0.2857, 0.25, 0.1323], ["B", "2e", 0.4856, 0.25, 0.7756], ["B", "2e", 0.6247, 0.25, 0.4712], ["B", "4f", 0.251, 0.5469, 0.2817], ["O", "2e", 0.2852, 0.25, 0.8586], ["O", "2e", 0.4348, 0.25, 0.5623], ["O", "2e", 0.5755, 0.25, 0.2585], ["O", "4f", 0.132, 0.0819, 0.2199], ["O", "4f", 0.2337, 0.6119, 0.4612], ["O", "4f", 0.3819, 0.6093, 0.1585]], "relaxed_in": "r²SCAN+U (U = 2.5 eV on Fe)", "starting_structure": "a guess, made by putting other elements into another crystal's structure, and relaxing or resizing it with learned potentials"}, "values": {"sites": {"Na1": {"Vzz_1e21_V_per_m2": -1.96, "asymmetry": 0.13, "isotope": "23Na", "quadrupole_coupling_size_MHz": 4.93, "highest_NQR_line_MHz": 2.47}, "Na2": {"Vzz_1e21_V_per_m2": -0.52, "asymmetry": 0.89, "isotope": "23Na", "quadrupole_coupling_size_MHz": 1.3, "highest_NQR_line_MHz": 0.731}, "Fe": {"Vzz_1e21_V_per_m2": -2.52, "asymmetry": 0.73}, "B1": {"Vzz_1e21_V_per_m2": -0.53, "asymmetry": 0.45, "Vzz_axis": "at 33° to its shortest bond (to O)", "isotope": "11B", "quadrupole_coupling_size_MHz": 0.523, "highest_NQR_line_MHz": 0.271}, "B2": {"Vzz_1e21_V_per_m2": -0.68, "asymmetry": 0.7, "Vzz_axis": "at 38° to its shortest bond (to O)", "isotope": "11B", "quadrupole_coupling_size_MHz": 0.671, "highest_NQR_line_MHz": 0.362}, "B3": {"Vzz_1e21_V_per_m2": 2.6, "asymmetry": 0.08, "Vzz_axis": "at 89° to its shortest bond (to O)", "isotope": "11B", "quadrupole_coupling_size_MHz": 2.56, "highest_NQR_line_MHz": 1.28}, "O1": {"Vzz_1e21_V_per_m2": 6.19, "asymmetry": 0.39, "isotope": "17O", "quadrupole_coupling_size_MHz": 3.83, "highest_NQR_line_MHz": 1.12}, "O2": {"Vzz_1e21_V_per_m2": -8.24, "asymmetry": 0.99, "isotope": "17O", "quadrupole_coupling_size_MHz": 5.1, "highest_NQR_line_MHz": 1.35}, "O3": {"Vzz_1e21_V_per_m2": 6.32, "asymmetry": 0.4, "isotope": "17O", "quadrupole_coupling_size_MHz": 3.91, "highest_NQR_line_MHz": 1.14}, "O4": {"Vzz_1e21_V_per_m2": -6.11, "asymmetry": 0.87, "isotope": "17O", "quadrupole_coupling_size_MHz": 3.78, "highest_NQR_line_MHz": 1.02}, "O5": {"Vzz_1e21_V_per_m2": 7.64, "asymmetry": 0.12, "isotope": "17O", "quadrupole_coupling_size_MHz": 4.73, "highest_NQR_line_MHz": 1.41}, "O6": {"Vzz_1e21_V_per_m2": 7.79, "asymmetry": 0.12, "isotope": "17O", "quadrupole_coupling_size_MHz": 4.82, "highest_NQR_line_MHz": 1.44}}}, "ground_state": {"method": "r²SCAN+U", "program": "dft", "energy_above_hull_meV_per_atom": 0, "magnetic_order": "antiferromagnetic"}, "notes_on_the_results": {"notes": ["By Löwdin's projections, B1's p orbital along the axis of Vzz holds 0.59 electrons, and the two across it 0.60 each on average; B2's p orbital along the axis of Vzz holds 0.60 electrons, and the two across it 0.59 each on average; B3's p orbital along the axis of Vzz holds 0.54 electrons, and the two across it 0.63 each on average. These counts move charge from anions to cations, so they compare only between sites with like neighbours, and to about 0.03 electron. In our tests an imbalance of under 0.2 electron followed the gradient poorly.", "Where the asymmetry is near 1, Vzz's sign and axis say little."]}, "run_times": {"this_property": ["r²SCAN+U single point with electric field gradients (68 atoms, 60 k-points, spin-polarised): 87 s on 16 vCPUs (Intel Xeon).", "r²SCAN+U single point (68 atoms, 60 k-points, spin-polarised): 2.0 min on 16 vCPUs (Intel Xeon).", "Together these used 55 vCPU-minutes."]}}